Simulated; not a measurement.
{"formula": "Ti3Pt2Ga3", "space_group": "P-62m", "property": "magnetic ground state among collinear orders", "method": {"name": "r²SCAN", "program": "dft", "known_error": "On metals with no moment on V to Ni or in an f shell in our tests, it told rightly whether a magnet has a net moment or is an antiferromagnet in 4 of 7, gave moments to 7 of 18 that have no magnetic order, and made weak magnets' moments several times too large. Its competing phases and elements may have used any of our builds. Put on one zero, their energies agreed within 0.13 meV per atom in nine of ten, but about one magnetic run in fifty ended in another state."}, "notes": ["The moments are spins alone, and a site's is that within a sphere whose radius is about 0.4 of its atom's shortest bond.", "The values with spin–orbit coupling rest on a further run, with no atom moved and the spins started along c. All the others leave it out.", "The polarisation is averaged over about 0.1 eV.", "r²SCAN can give a metal moments that are too large, or that the real one lacks, and can choose the wrong order."], "caution": "Some of these results are doubtful; see the notes after them.", "structure": {"cell": {"a": 7.159, "c": 2.885}, "sites": [["Ti", "3f", 0.3813, 0, 0], ["Pt", "2d", "1/3", "2/3", 0.5], ["Ga", "3g", 0.7642, 0, 0.5]], "relaxed_in": "r²SCAN", "starting_structure": "a calculated one from the Alexandria database"}, "values": {"magnetic_order": "ferrimagnetic", "kind_of_order_is_decided_in_this_method": false, "net_moment_μB_per_formula_unit": 0.34, "magnetisation_T": 0.031, "site_moments_μB": {"Ti": [0.38, -0.49]}, "spin_polarisation_at_fermi_level_percent": 2, "with_spin_orbit": {"sizes_of_spin_moments_μB": {"Ti": {"from": 0.37, "to": 0.48}}, "net_spin_moment_μB_per_formula_unit": 0.33}, "without_it_on_the_same_k_points": {"sizes_of_spin_moments_μB": {"Ti": {"from": 0.38, "to": 0.49}}, "net_spin_moment_μB_per_formula_unit": 0.33}, "list_of_orders": [{"order": "the ground state's order (spins opposed in 2/3 of the Ti–Ti pairs at 3.87 Å and 2/3 at 4.74 Å)", "energy_meV_per_magnetic_atom": -8.9}, {"order": "spins opposed in 2/3 of the Ti–Ti pairs at 3.87 Å and none at 4.74 Å", "energy_meV_per_magnetic_atom": -1.8}, {"order": "parallel spins (0.3 μB on Ti)", "energy_meV_per_magnetic_atom": 0}, {"order": "no moments", "energy_meV_per_magnetic_atom": 17.7}]}, "ground_state": {"method": "r²SCAN", "program": "dft", "energy_above_hull_meV_per_atom": 84}, "notes_on_the_results": {"notes": ["By their coarse meshes of k-points, the list's energies can be several meV off.", "The magnetic order is undecided, since most of the net moment is that of Ti spins, alone or in chains or layers, on which the other spins' couplings largely cancel, and no order was obtained that differs only in that these alternate. The values are for the one that ends lowest. Spins are parallel out to 2.89 Å, and opposed in 2/3 of the Ti–Ti pairs at 3.87 Å and in 2/3 at 4.73 Å.", "This is the lowest state found from seven collinear starts. The list's distances and energies, per Ti, are from rougher runs with fewer k-points, on the structure relaxed from parallel spins. With the two compared states relaxed and with the full k-points, this state lies 10.3 meV per Ti below parallel spins.", "In its magnetic order, a distortion shifts atoms by up to 0.01 Å, which is averaged out in the structure that is given."]}}